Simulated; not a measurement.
{"formula": "Ga2O3", "space_group": "C2/m", "property": "relaxed structure and ground state", "method": {"name": "optB88-vdW", "program": "VASP 6.6.1", "in_general": "The crystal is relaxed with density functional theory in VASP, a plane-wave PAW code, using optB88-vdW, a nonlocal van der Waals functional, with spin. DFT starts from a learned potential's guess (PET-MAD or PET-OMat) where that lies near the starting structure, and from the starting structure too where the guess goes far. A few collinear magnetic orders are tried wherever a moment survives, and the relaxation keeps the starting symmetry unless such an order lowers it. All this is at 0 K, for perfectly ordered crystals, without zero-point energy, spin–orbit coupling or a Hubbard U. VASP gives the energies, forces and stresses, and our own optimiser moves the atoms and the cell, with the stress corrected for the finite cutoff."}, "values": {"volume_Å3_per_atom": 10.85, "density_g_per_cm3": 5.74, "formation_energy_eV_per_atom": -2.023, "band_gap_eV": 2.1, "least_direct_gap_eV": 2.13, "magnetic_order": "none"}, "structure": {"cell": {"a": 12.386, "b": 3.077, "c": 5.864, "beta": 103.73}, "sites": [["Ga", "4i", 0.0905, 0, 0.2948], ["Ga", "4i", 0.3413, 0, 0.1864], ["O", "4i", 0.1653, 0, 0.609], ["O", "4i", 0.1733, 0, 0.0628], ["O", "4i", 0.4962, 0, 0.7558]], "relaxed_in": "optB88-vdW", "starting_structure": "a measured one from the Crystallography Open Database", "before_relaxation": {"space_group": "C2/m", "cell": {"a": 12.214, "b": 3.037, "c": 5.798, "beta": 103.83}, "sites": [["Ga", "4i", 0.0905, 0, 0.2946], ["Ga", "4i", 0.3413, 0, 0.186], ["O", "4i", 0.1645, 0, 0.6098], ["O", "4i", 0.1733, 0, 0.0632], ["O", "4i", 0.4959, 0, 0.7566]]}}, "measured": ["Measured at 273 K: a = 12.214 Å, b = 3.037 Å, c = 5.798 Å and β = 103.83° (Åhman et al., Acta Crystallographica C, 1996; COD 2004987). The relaxed volume is 4.0% larger. In the measured cell, the relaxed fractional coordinates put every atom within 0.02 Å of its measured place."], "notes_on_the_results": {"notes": ["Relaxed Ga₂O₃: space group C2/m, 10 atoms in the primitive cell, 10.85 Å³ per atom, 5.74 g/cm³", "Neighbours: Ga1 has 4 O (3 at 1.86 and 1 at 1.89 Å) [GaO₄ tetrahedron, angles 106 to 119°]. Ga2 has 6 O (3 at 1.96, 1 at 2.03 and 2 at 2.10 Å) [GaO₆ octahedron, angles 81 to 103°]. O1 has 3 Ga (1 at 1.86 and 2 at 1.96 Å). O2 has 4 Ga (1 at 1.89, 1 at 2.03 and 2 at 2.10 Å). O3 has 3 Ga (2 at 1.86 and 1 at 1.96 Å). The shortest Ga–Ga distance is 3.08 Å.", "Formation energy: −2.023 eV per atom, from α-Ga (space group Cmce) and O₂ molecules.", "Magnetism: no moments survive from a start with parallel spins.", "Band gap (optB88-vdW): 2.10 eV, indirect, from a point near k = (1, 0.1, −0.5) to Γ. The least direct gap is 2.13 eV, at Γ. Here k is in the reciprocal axes of the conventional cell."]}, "run_times": {"this_calculation": ["VASP, optB88-vdW single point, 2 runs (10 atoms): 51 s (60 k-points, spin-polarised, light settings) and 62 s (200 k-points) on 16 vCPUs.", "The learned potential PET-OMat, finite-difference Hessian to precondition DFT's relaxation (10 atoms): 12 s on 4 vCPUs (AMD EPYC).", "VASP, optB88-vdW relaxation (10 atoms, 60 k-points, 3 steps): 75 s on 16 vCPUs (AMD EPYC).", "VASP, optB88-vdW single point with band energies (10 atoms, 96 k-points, bands at 228 k-points): 75 s on 16 vCPUs (AMD EPYC).", "Together these used 71 vCPU-minutes."]}}